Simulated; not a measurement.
{"formula": "CaLaMgAl2Si3O12(OH)", "space_group": "P2_1/m", "property": "elastic stiffness", "method": {"name": "r²SCAN, from the stresses under strains of about 1% with the atoms relaxed, at 0 K", "program": "dft", "known_error": "In our tests of r²SCAN on semiconductors and insulators without moments, the bulk modulus was typically 6% from the measured one (167 crystals), and the shear modulus 4%, mostly too high (57)."}, "notes": ["The constants are the independent ones, in Voigt's notation, with x along a and y in the plane of a and b.", "The first three moduli are a polycrystal's, as Hill's means of Reuss's and Voigt's bounds, and they give the sound speeds and the Debye temperature. The hydrostatic bulk modulus is a single crystal's, in the limit of zero pressure. The minimum conductivity is Cahill's estimate of what vibrations alone would carry in the same solid fully disordered, at high temperature, and isn't the crystal's.", "An elastically stable crystal can still have unstable vibrations.", "The remaining notes are on the crystal's structure and ground state.", "The gap in r²SCAN is typically 20 to 30% too narrow, by our tests."], "values": {"bulk_modulus_GPa": 135, "shear_modulus_GPa": 80.5, "young_modulus_GPa": 201, "poisson_ratio": 0.25, "elastically_stable": true, "elastic_constants_GPa": {"C11": 250, "C12": 87.4, "C13": 69.9, "C22": 261, "C23": 75.3, "C33": 262, "C44": 65.7, "C55": 69.1, "C66": 96.3, "C15": 25.8, "C25": 5.7, "C35": 23.0, "C46": -0.8}, "density_g_per_cm3": 3.93, "hydrostatic_bulk_modulus_GPa": 132, "bulk_modulus_bounds_GPa": [132, 138], "shear_modulus_bounds_GPa": [78.7, 82.2], "universal_anisotropy_index": 0.26, "bulk_over_shear_modulus": 1.68, "young_moduli_along_x_y_z_GPa": [206, 219, 227], "linear_compressibilities_along_x_y_z_per_TPa": [2.71, 2.21, 2.64], "longitudinal_sound_speed_km_per_s": 7.85, "transverse_sound_speed_km_per_s": 4.53, "mean_sound_speed_km_per_s": 5.03, "debye_temperature_K": 682, "minimum_lattice_thermal_conductivity_W_per_m_K": 2.0}, "structure": {"cell": {"a": 8.921, "b": 5.667, "c": 10.113, "beta": 114.45}, "sites": [["Ca", "2e", 0.2368, 0.25, 0.348], ["La", "2e", 0.4071, 0.25, 0.0741], ["Mg", "2e", 0.2922, 0.25, 0.711], ["Al", "2a", 0, 0, 0], ["Al", "2c", 0, 0, 0.5], ["H", "2e", 0.0552, 0.25, 0.8183], ["Si", "2e", 0.6643, 0.25, 0.4612], ["Si", "2e", 0.6846, 0.25, 0.7821], ["Si", "2e", 0.8178, 0.25, 0.1815], ["O", "2e", 0.0465, 0.25, 0.6253], ["O", "2e", 0.079, 0.25, 0.9226], ["O", "2e", 0.4884, 0.25, 0.3259], ["O", "2e", 0.535, 0.25, 0.8295], ["O", "2e", 0.6233, 0.25, 0.6058], ["O", "2e", 0.9367, 0.25, 0.0926], ["O", "2e", 0.9565, 0.25, 0.3519], ["O", "4f", 0.2058, 0.5114, 0.1567], ["O", "4f", 0.2347, 0.5071, 0.5352], ["O", "4f", 0.3058, 0.5246, 0.8588]], "relaxed_in": "r²SCAN", "starting_structure": "a calculated one from the Materials Project"}, "ground_state": {"method": "r²SCAN", "program": "dft", "energy_above_hull_meV_per_atom": 0, "magnetic_order": "none"}, "run_times": {"this_property": ["r²SCAN relaxation in a fixed cell for the elastic constants, 9 runs (44 atoms, 50 k-points): from 27 s (4 steps) to 57 s (6 steps) on 16 vCPUs (AMD EPYC), summing to 6.3 min."]}}